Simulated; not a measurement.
{"formula": "Sc6CN2", "space_group": "C2/m", "property": "optical response and colour of a metal", "method": {"name": "r²SCAN", "program": "dft", "known_error": "In our tests on 21 metals, its reflectance near 633 nm missed the measured one by 4 percentage points in the median, but by 19 to 28 in copper, TiN and AuAl₂, and in an earlier test by 38 in VN."}, "notes": ["The spectrum is that of independent particles, without local fields or spin–orbit coupling. The free electrons' damping isn't calculated, but taken as 0.1 eV. The transitions between bands are smeared by 0.1 eV, and their lifetimes, which would smooth peaks and dips, are left out.", "A reflectance is a flat surface's at normal incidence, and the colour is that of its mirror reflection in daylight. They and ε are means over polarisations. The film is free-standing and has that mean ε, and the sunlight is AM1.5G. The sphere is far smaller than the wavelength, and a value for a range is a mean over photon energy. The dip is the lowest clear local minimum from 390 to 750 nm, and its place is only rough.", "The lowest plasmon is taken as the first energy at which ε₁ rises through zero with an ε₂ under 2, or under 5 if that zero is sharp. The strongest peak of energy loss can lie far higher. Over 8 eV ε₁ often grazes zero, so the plasmon can be many eV wide, and another zero could have counted. Its energy hasn't been tested against measurement."], "structure": {"cell": {"a": 14.286, "b": 3.256, "c": 6.57, "beta": 104.06}, "sites": [["Sc", "4i", 0.1626, 0, 0.0983], ["Sc", "4i", 0.1722, 0, 0.5711], ["Sc", "4i", 0.4947, 0, 0.7598], ["C", "2a", 0, 0, 0], ["N", "4i", 0.3315, 0, 0.6635]], "relaxed_in": "r²SCAN", "starting_structure": "a calculated one from the Alexandria database"}, "values": {"unscreened_plasma_energy_of_free_electrons_eV": 2.87, "least_unscreened_plasma_energy_over_polarisations_eV": 1.45, "polarisation_of_plasmon_and_onset": "in the direction in which the crystal conducts best", "lowest_plasmon_eV": 12.51, "interband_onset_eV": null, "reflectance_percent": {"450 nm": 25, "550 nm": 33, "633 nm": 44, "650 nm": 45}, "permittivity_at_633_nm": {"ε1": 1.9, "ε2": 8.5}, "dip_in_reflectance": {"wavelength_nm": 460, "reflectance_percent": 25}, "interband_ε2": {"0.5 eV": 19, "0.75 eV": 13, "1 eV": 14, "1.25 eV": 19, "1.5 eV": 15, "2 eV": 8.7, "3 eV": 5.9, "5 eV": 7.6}, "colour_CIELAB": {"L*": 65, "a*": 9, "b*": 14, "C*": 16}, "sunlight_absorbed_by_an_opaque_piece_percent": 56, "daylight_through_a_10_nm_film_percent": 50, "width_of_hyperbolic_range_eV": 0.01, "absorption_of_a_small_sphere_in_water_um2_per_um3": {"400 to 700 nm": 23, "700 to 1350 nm": 8.3}, "mean_interband_ε2_from_800_to_2500_nm": 16}, "ground_state": {"method": "r²SCAN", "program": "dft", "energy_above_hull_meV_per_atom": 22, "magnetic_order": "none"}, "notes_on_the_results": {"notes": ["The free electrons' plasma energy is 2.87 eV (3.7 along b, 3.0 at 52° from c and 1.5 at 38° from a). The plasmon is given for light polarised in the direction in which the crystal conducts best. That polarisation's ε₁ first rises through zero at 1.07 eV, but with an ε₂ of 17 that is too damped to count as a plasmon. The lowest zero that is sharp, or has little loss, is the plasmon at 12.51 eV.", "Up to 8 eV, the mean ε₂ of the transitions between bands has local peaks of 19 at 1.3 eV and 8.0 at 5.2 eV. For light polarised in the direction in which the crystal conducts best, the ε₂ of the transitions between bands is already over 1 at 0.3 eV, the lowest energy that is looked at, so no onset is given. A clear window, in which it stays under 1 just above the plasmon, is looked for only where the plasmon lies under 5 eV.", "At 633 nm, by axis, ε is −2.6 + 6.3i along b, −2.4 + 5.6i at 49° from a and 11 + 13i at 35° from c. Depending on the polarisation, the reflectance runs from 42 to 46%, a contrast of 4 points.", "Between 0.5 and 5 eV, a small sphere of it in water absorbs with its most prominent peak at 2.15 eV, where its cross-section for each volume is 29 μm² per μm³ and ε is −1.1 + 4.8i for the polarisation that absorbs most. By 5 eV that cross-section has risen further, to 38. The sphere's plasmon needs ε₁ near −3.5 and a small ε₂.", "From 5.80 eV to 6.96 eV, ε₁ is negative for one polarisation and positive for another, and that is the widest of several such stretches. But to count as hyperbolic it has to be larger in size than ε₂ in both, and no such range is 0.05 eV wide. Within that stretch it comes nearest at 6.13 eV, where ε is −0.94 + 6.7i at 32° from a and 1.0 + 7.1i at 18° from c."]}, "run_times": {"this_property": ["r²SCAN single point with independent-particle optics (9 atoms, 450 k-points, 75 empty bands): 57 min on 4 vCPUs (AMD EPYC)."]}}